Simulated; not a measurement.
{"material": "I4/mcm W₅Si₃(100) on Fm-3m TiC(100)", "family": "joints between two conductors", "design": {"substrate": "TiC", "film": "W5Si3", "fit": 1}, "method": "One abrupt interface between two stoichiometric slabs in vacuum, at 0 K, with the film strained to the substrate. Each crystal was relaxed beforehand in r²SCAN+rVV10 in VASP. The learned potential PET-MAD ranked its faces and endings, and with D3 chose the arrangement, and but for a ferromagnet set the film's thinning and inner displacements and each slab's far face, which DFT holds as they are. r²SCAN+rVV10 in our DFT code (PAW, 480 eV, dipole correction) relaxed up to 6 Å on each side of the interface, and the same atoms of each slab alone, for up to three pairs of endings. The values are those of the pair with the highest work of separation less what its two cuts cost in the potential.", "check_against_measurements": {"summary": "The works were compared with published values for 30 pairs. The 6 pairs of solid elements, whose values rest on estimated surface energies, were 0.27 J/m² off (root mean square), but the 24 of a metal on a carbide, nitride or boride, mostly measured as liquid drops and then raised by 28% (the median by which the solid metals' calculated surface energies exceed their liquids' measured surface tensions), were 1.3 J/m² too high on average, and their differences hardly beat predicting none (1.15 against 1.26 J/m²). The work functions of 41 faces, nearly all of elements, were 0.31 eV off, and 0.11 eV too low on average. Works between other compounds, and the distance, are unchecked. About a fifth of the library was added after this comparison: most of its magnets, ordered alloys and semimetals, every crystal of over 24 atoms, and those with Pr, Nd or a noble gas.", "properties": {"work of separation": {"bar": "missed, with an error in a change of 1.18 J/m², against a bar of 0.45 and 1.44 for predicting no change", "least_change_taken_as_resolved": "1.45 J/m²"}, "contact potential": {"bar": "missed, with an error in a change of 0.41 eV, against a bar of 0.30 and 0.82 for predicting no change", "least_change_taken_as_resolved": "0.45 eV"}}}, "warnings": ["Nothing tests whether the two crystals would react, or whether this interface could be grown. Other faces, endings or oxygen contents can give very different values."], "substrate": {"formula": "TiC", "space_group": "Fm-3m", "lattice_lengths_A": [4.326, 4.326, 4.326], "face": "(100)", "cells_in_the_ending": 1, "outer_planes_before_relaxing": "TiC, TiC at 2.2 Å", "bare_work_function_eV": 4.64}, "film": {"formula": "W5Si3", "space_group": "I4/mcm", "lattice_lengths_A": [9.595, 9.595, 4.925], "face": "(100)", "cells_in_the_ending": 1, "outer_planes_before_relaxing": "W₂, Si₂ at 1.0 Å, W₂ at 1.9 Å, W₂Si₂ at 2.7 Å", "bare_work_function_eV": 4.49}, "fit": "2 cells of W₅Si₃(100) on 10 of TiC(100), with [001] along [01-2], in 93.6 Å² and 216 atoms; the film is strained by +0.8% and −1.8% in the plane and +0.5% along its normal", "values": {"work_of_separation_J_per_m2": 2.25, "shortest_distance_across_A": 2.19, "contact_potential_eV": -0.15}, "standard_errors": {}, "definitions": {"work_of_separation_J_per_m2": "The energy to part the interface into two relaxed slabs, with the film still strained.", "shortest_distance_across_A": "The shortest distance between an atom of the substrate and one of the film.", "contact_potential_eV": "The film's work function less the substrate's, on the bare faces that join."}, "search": ["the learned potential PET-MAD, with D3's dispersion, relaxed 32 placings, and has a work of separation of 2.40 J/m² for this one", "TiC ends, before relaxing and in one cell of its face, in TiC, TiC at 2.2 Å", "W₅Si₃ ends, before relaxing and in one cell of its face, in W₂, Si₂ at 1.0 Å, W₂ at 1.9 Å, W₂Si₂ at 2.7 Å"], "other_endings": [], "bonding": "shortest distance across 2.19 Å (W–C, the film's atom first); contacts within 1.17 times their covalent radii and 0.7 Å of both atoms' shortest: W–C 8.5 per nm² at 2.19–2.57 Å, W–Ti 8.5 per nm² at 2.63–2.83 Å, Si–Ti 4.3 per nm² at 3.13–3.17 Å", "structure": {"cell_A": [[3.059, 9.177, 0.0], [-9.177, 3.059, 0.0], [0.0, 0.0, 40.32]], "symbols": "Ti C Ti C Ti C Ti C Ti C Ti C Ti C Ti C Ti C Ti C Ti C Ti C Ti C Ti C Ti C Ti C Ti C Ti C Ti C Ti C Ti C Ti C Ti C Ti C Ti C Ti C Ti C Ti C Ti C Ti C Ti C Ti C Ti C Ti C Ti C Ti C Ti C Ti C Ti C Ti C Ti C Ti C Ti C Ti C Ti C Ti C Ti C Ti C Ti C Ti C Ti C Ti C Ti C Ti C Ti C Ti C Ti C Ti C Ti C Ti C W W Si Si W W W W Si Si W W Si Si W W W W Si Si W W W W Si Si W W Si Si W W W W Si Si W W W W Si Si W W Si Si W W W W Si Si W W W W Si Si W W Si Si W W W W Si Si W W W W Si Si W W Si Si W W W W Si Si W W W W Si Si W W Si Si W W", "substrate_atoms": 120, "positions_from_the_learned_potential_A": [[-4.59, 4.59, 6.64], [-6.12, 3.06, 6.54], [-6.12, 3.06, 8.73], [-4.59, 4.59, 8.72], [-4.59, 4.59, 10.88], [-6.12, 3.06, 10.87], [-6.12, 3.05, 13.03], [-4.59, 4.59, 13.03], [-4.57, 4.59, 15.14], [-6.13, 3.05, 15.18], [-5.98, 3.02, 17.22], [-4.55, 4.57, 17.29], [-4.59, 7.65, 6.64], [-6.12, 6.12, 6.54], [-6.12, 6.12, 8.73], [-4.59, 7.65, 8.72], [-4.59, 7.65, 10.88], [-6.12, 6.12, 10.87], [-6.11, 6.12, 13.03], [-4.59, 7.65, 13.04], [-4.58, 7.65, 15.2], [-6.12, 6.1, 15.18], [-6.03, 6.0, 17.21], [-4.66, 7.65, 17.45], [-4.59, 10.71, 6.64], [-6.12, 9.18, 6.54], [-6.12, 9.18, 8.73], [-4.59, 10.71, 8.72], [-4.59, 10.71, 10.88], [-6.12, 9.18, 10.87], [-6.12, 9.18, 13.02], [-4.59, 10.7, 13.05], [-4.59, 10.73, 15.18], [-6.12, 9.17, 15.13], [-6.12, 9.18, 17.1], [-4.67, 10.82, 17.64], [-1.53, 4.59, 6.64], [-3.06, 3.06, 6.54], [-3.06, 3.06, 8.73], [-1.53, 4.59, 8.72], [-1.53, 4.59, 10.88], [-3.06, 3.06, 10.87], [-3.06, 3.06, 13.03], [-1.52, 4.6, 13.05], [-1.52, 4.61, 15.17], [-3.06, 3.06, 15.17], [-3.06, 3.06, 17.21], [-1.55, 4.61, 17.35], [-1.53, 7.65, 6.64], [-3.06, 6.12, 6.54], [-3.06, 6.12, 8.73], [-1.53, 7.65, 8.72], [-1.53, 7.65, 10.88], [-3.06, 6.12, 10.87], [-3.06, 6.13, 13.04], [-1.53, 7.65, 13.06], [-1.53, 7.65, 15.22], [-3.05, 6.13, 15.22], [-3.04, 6.09, 17.31], [-1.53, 7.65, 17.43], [-4.59, 1.53, 6.64], [-3.06, 9.18, 6.54], [-3.06, 9.18, 8.73], [-1.53, 10.71, 8.72], [-4.59, 1.53, 10.88], [-3.06, 9.18, 10.87], [-3.06, 9.17, 13.04], [-1.54, 10.69, 13.05], [-1.53, 10.68, 15.17], [-3.08, 9.17, 15.27], [-3.03, 9.16, 17.37], [-1.51, 10.68, 17.35], [-7.65, 4.59, 6.64], [3.06, 9.18, 6.54], [-0.0, 0.0, 8.73], [-7.65, 4.59, 8.72], [-7.65, 4.59, 10.88], [3.06, 9.18, 10.87], [3.05, 9.18, 13.03], [-7.65, 4.59, 13.05], [-7.65, 4.59, 15.16], [0.0, 0.01, 15.18], [-0.09, 0.12, 17.21], [-7.65, 4.59, 17.68], [1.53, 4.59, 6.64], [-0.0, 3.06, 6.54], [-0.0, 3.06, 8.73], [1.53, 4.59, 8.72], [1.53, 4.59, 10.88], [-0.0, 3.06, 10.87], [0.0, 3.07, 13.02], [1.53, 4.59, 13.05], [-7.65, 7.62, 15.17], [0.01, 3.06, 15.18], [-0.14, 3.1, 17.22], [-7.56, 7.54, 17.65], [1.53, 7.65, 6.64], [-0.0, 6.12, 6.54], [-0.0, 6.12, 8.73], [1.53, 7.65, 8.72], [1.53, 7.65, 10.88], [-0.0, 6.12, 10.87], [0.0, 6.13, 13.04], [1.53, 7.64, 13.04], [1.52, 7.64, 15.2], [0.02, 6.12, 15.27], [-0.03, 6.13, 17.37], [1.6, 7.65, 17.45], [-1.53, 1.53, 6.64], [-0.0, 9.18, 6.54], [-0.0, 9.18, 8.73], [-1.53, 1.53, 8.72], [-1.53, 1.53, 10.88], [-0.0, 9.18, 10.87], [-0.0, 9.17, 13.04], [-1.53, 1.53, 13.03], [-1.55, 1.53, 15.14], [-0.01, 9.16, 15.22], [-0.02, 9.2, 17.3], [-1.57, 1.55, 17.29], [-7.1, 8.24, 33.78], [-5.13, 10.13, 33.78], [1.73, 7.84, 33.14], [-4.79, 7.46, 33.13], [-3.26, 9.5, 32.1], [0.21, 5.79, 32.11], [-5.35, 11.47, 31.38], [-6.12, 9.18, 31.38], [-0.76, 9.94, 31.73], [-1.53, 7.65, 31.74], [0.88, 8.12, 30.74], [-3.94, 7.18, 30.74], [-4.16, 9.8, 29.78], [1.11, 5.49, 29.78], [-1.78, 9.01, 29.36], [-1.28, 6.29, 29.37], [-5.79, 7.79, 28.78], [-6.44, 10.56, 28.78], [-3.46, 7.02, 28.26], [0.4, 8.27, 28.27], [0.62, 5.65, 27.38], [-3.68, 9.64, 27.37], [-1.53, 7.64, 26.64], [-0.76, 9.94, 26.65], [-6.12, 9.17, 26.64], [-5.35, 11.47, 26.64], [-4.45, 7.35, 25.92], [1.39, 7.95, 25.91], [-0.37, 5.98, 25.03], [-2.69, 9.3, 25.03], [-7.21, 8.27, 24.52], [-5.02, 10.09, 24.52], [-0.51, 8.59, 23.93], [-2.55, 6.71, 23.93], [1.85, 7.79, 23.52], [-4.91, 7.5, 23.52], [-3.15, 9.47, 22.57], [0.1, 5.82, 22.57], [-5.38, 11.48, 21.96], [-6.11, 9.18, 21.97], [-0.78, 9.95, 21.57], [-1.53, 7.64, 21.58], [0.95, 8.09, 21.22], [-5.58, 2.6, 21.16], [-4.15, 9.78, 20.27], [-0.52, 0.95, 20.2], [-7.48, 3.17, 19.39], [-6.51, 10.54, 19.34], [-8.63, 3.65, 33.78], [-6.66, 5.54, 33.78], [0.2, 3.25, 33.14], [-6.31, 2.87, 33.13], [-4.79, 4.91, 32.1], [-1.32, 1.2, 32.11], [-6.88, 6.88, 31.38], [-7.65, 4.59, 31.38], [-2.29, 5.35, 31.73], [-3.06, 3.06, 31.74], [-0.65, 3.53, 30.74], [-5.47, 2.59, 30.74], [-5.69, 5.21, 29.78], [-0.42, 0.9, 29.78], [-3.31, 4.42, 29.36], [-2.81, 1.7, 29.37], [-7.32, 3.21, 28.78], [-7.97, 5.97, 28.78], [-4.99, 2.43, 28.26], [-1.13, 3.69, 28.27], [-0.91, 1.06, 27.38], [-5.21, 5.05, 27.37], [-3.06, 3.06, 26.64], [-2.29, 5.35, 26.65], [-7.65, 4.59, 26.64], [-6.88, 6.88, 26.64], [-5.98, 2.76, 25.92], [-0.14, 3.36, 25.91], [-1.9, 1.39, 25.01], [-4.22, 4.72, 25.01], [-8.74, 3.68, 24.51], [-6.55, 5.5, 24.51], [-2.04, 3.99, 23.92], [-4.08, 2.13, 23.92], [0.34, 3.2, 23.5], [-6.45, 2.91, 23.5], [-4.69, 4.87, 22.53], [-1.43, 1.25, 22.53], [-6.86, 6.87, 21.96], [-7.64, 4.59, 21.94], [-2.28, 5.35, 21.56], [-3.06, 3.06, 21.55], [-0.53, 3.52, 21.16], [-4.01, 7.2, 21.23], [-5.59, 5.17, 20.19], [1.1, 5.51, 20.27], [-5.72, 7.82, 19.34], [-7.81, 6.01, 19.39]], "relaxed_positions_A": [[-4.59, 4.59, 6.64], [-6.12, 3.06, 6.54], [-6.12, 3.06, 8.73], [-4.59, 4.59, 8.72], [-4.59, 4.59, 10.88], [-6.12, 3.06, 10.87], [-6.12, 3.05, 13.02], [-4.59, 4.59, 13.04], [-4.57, 4.58, 15.14], [-6.13, 3.05, 15.19], [-5.98, 3.02, 17.25], [-4.55, 4.56, 17.34], [-4.59, 7.65, 6.64], [-6.12, 6.12, 6.54], [-6.12, 6.12, 8.73], [-4.59, 7.65, 8.72], [-4.59, 7.65, 10.88], [-6.12, 6.12, 10.87], [-6.11, 6.12, 13.02], [-4.59, 7.65, 13.05], [-4.58, 7.65, 15.18], [-6.12, 6.1, 15.19], [-6.05, 6.02, 17.22], [-4.65, 7.63, 17.47], [-4.59, 10.71, 6.64], [-6.12, 9.18, 6.54], [-6.12, 9.18, 8.73], [-4.59, 10.71, 8.72], [-4.59, 10.71, 10.88], [-6.12, 9.18, 10.87], [-6.12, 9.18, 13.02], [-4.59, 10.71, 13.06], [-4.58, 10.73, 15.16], [-6.12, 9.18, 15.17], [-6.12, 9.18, 17.16], [-4.64, 10.81, 17.64], [-1.53, 4.59, 6.64], [-3.06, 3.06, 6.54], [-3.06, 3.06, 8.73], [-1.53, 4.59, 8.72], [-1.53, 4.59, 10.88], [-3.06, 3.06, 10.87], [-3.06, 3.06, 13.02], [-1.53, 4.6, 13.05], [-1.53, 4.61, 15.17], [-3.06, 3.06, 15.19], [-3.06, 3.06, 17.25], [-1.56, 4.61, 17.38], [-1.53, 7.65, 6.64], [-3.06, 6.12, 6.54], [-3.06, 6.12, 8.73], [-1.53, 7.65, 8.72], [-1.53, 7.65, 10.88], [-3.06, 6.12, 10.87], [-3.05, 6.13, 13.03], [-1.53, 7.65, 13.06], [-1.53, 7.65, 15.21], [-3.06, 6.13, 15.24], [-3.05, 6.1, 17.34], [-1.53, 7.65, 17.45], [-4.59, 1.53, 6.64], [-3.06, 9.18, 6.54], [-3.06, 9.18, 8.73], [-1.53, 10.71, 8.72], [-4.59, 1.53, 10.88], [-3.06, 9.18, 10.87], [-3.06, 9.17, 13.03], [-1.53, 10.7, 13.05], [-1.53, 10.69, 15.17], [-3.07, 9.18, 15.27], [-3.04, 9.17, 17.38], [-1.5, 10.69, 17.38], [-7.65, 4.59, 6.64], [3.06, 9.18, 6.54], [-0.0, 0.0, 8.73], [-7.65, 4.59, 8.72], [-7.65, 4.59, 10.88], [3.06, 9.18, 10.87], [3.05, 9.17, 13.02], [-7.65, 4.59, 13.05], [-7.65, 4.59, 15.12], [0.0, 0.02, 15.19], [-0.07, 0.1, 17.22], [-7.65, 4.59, 17.71], [1.53, 4.59, 6.64], [-0.0, 3.06, 6.54], [-0.0, 3.06, 8.73], [1.53, 4.59, 8.72], [1.53, 4.59, 10.88], [-0.0, 3.06, 10.87], [-0.0, 3.07, 13.02], [1.53, 4.59, 13.06], [-7.65, 7.62, 15.16], [0.01, 3.07, 15.2], [-0.14, 3.1, 17.25], [-7.59, 7.55, 17.64], [1.53, 7.65, 6.64], [-0.0, 6.12, 6.54], [-0.0, 6.12, 8.73], [1.53, 7.65, 8.72], [1.53, 7.65, 10.88], [-0.0, 6.12, 10.87], [-0.0, 6.12, 13.03], [1.53, 7.65, 13.05], [1.52, 7.64, 15.18], [0.01, 6.12, 15.27], [-0.02, 6.12, 17.38], [1.59, 7.66, 17.47], [-1.53, 1.53, 6.64], [-0.0, 9.18, 6.54], [-0.0, 9.18, 8.73], [-1.53, 1.53, 8.72], [-1.53, 1.53, 10.88], [-0.0, 9.18, 10.87], [-0.01, 9.17, 13.03], [-1.53, 1.53, 13.04], [-1.55, 1.53, 15.14], [-0.01, 9.17, 15.24], [-0.01, 9.19, 17.34], [-1.57, 1.56, 17.34], [-7.09, 8.24, 33.81], [-5.13, 10.13, 33.81], [1.73, 7.84, 33.18], [-4.78, 7.46, 33.16], [-3.26, 9.5, 32.14], [0.21, 5.79, 32.14], [-5.35, 11.47, 31.42], [-6.12, 9.18, 31.41], [-0.76, 9.94, 31.77], [-1.53, 7.65, 31.77], [0.89, 8.12, 30.78], [-3.94, 7.18, 30.77], [-4.16, 9.8, 29.82], [1.11, 5.49, 29.82], [-1.78, 9.01, 29.4], [-1.27, 6.29, 29.4], [-5.79, 7.8, 28.81], [-6.44, 10.56, 28.82], [-3.45, 7.02, 28.3], [0.4, 8.27, 28.3], [0.63, 5.65, 27.41], [-3.68, 9.64, 27.41], [-1.53, 7.64, 26.68], [-0.76, 9.94, 26.68], [-6.12, 9.18, 26.68], [-5.35, 11.47, 26.68], [-4.44, 7.35, 25.95], [1.39, 7.95, 25.95], [-0.38, 5.99, 25.07], [-2.68, 9.3, 25.07], [-7.23, 8.27, 24.53], [-5.01, 10.08, 24.53], [-0.49, 8.58, 23.97], [-2.56, 6.71, 23.97], [1.88, 7.78, 23.55], [-4.93, 7.51, 23.55], [-3.16, 9.48, 22.61], [0.11, 5.82, 22.61], [-5.38, 11.49, 21.95], [-6.11, 9.18, 21.96], [-0.78, 9.95, 21.6], [-1.53, 7.65, 21.63], [0.95, 8.09, 21.26], [-5.58, 2.63, 21.17], [-4.15, 9.78, 20.28], [-0.55, 0.95, 20.2], [-7.46, 3.2, 19.41], [-6.52, 10.58, 19.38], [-8.62, 3.65, 33.81], [-6.66, 5.54, 33.81], [0.2, 3.25, 33.18], [-6.31, 2.87, 33.16], [-4.79, 4.91, 32.14], [-1.32, 1.21, 32.14], [-6.88, 6.88, 31.42], [-7.65, 4.59, 31.41], [-2.29, 5.35, 31.77], [-3.06, 3.06, 31.77], [-0.64, 3.53, 30.78], [-5.47, 2.59, 30.77], [-5.69, 5.21, 29.82], [-0.42, 0.9, 29.82], [-3.31, 4.42, 29.4], [-2.8, 1.7, 29.4], [-7.32, 3.21, 28.81], [-7.97, 5.97, 28.82], [-4.98, 2.43, 28.3], [-1.13, 3.69, 28.3], [-0.9, 1.06, 27.41], [-5.21, 5.05, 27.41], [-3.06, 3.06, 26.68], [-2.29, 5.35, 26.68], [-7.65, 4.59, 26.68], [-6.88, 6.88, 26.68], [-5.97, 2.76, 25.95], [-0.14, 3.36, 25.95], [-1.91, 1.4, 25.06], [-4.21, 4.72, 25.06], [-8.75, 3.69, 24.52], [-6.54, 5.49, 24.52], [-2.02, 3.98, 23.96], [-4.1, 2.13, 23.96], [0.35, 3.21, 23.52], [-6.47, 2.91, 23.52], [-4.7, 4.87, 22.57], [-1.41, 1.25, 22.57], [-6.85, 6.87, 21.96], [-7.65, 4.59, 21.95], [-2.28, 5.34, 21.6], [-3.06, 3.06, 21.6], [-0.53, 3.49, 21.17], [-4.01, 7.2, 21.26], [-5.56, 5.17, 20.2], [1.1, 5.51, 20.28], [-5.71, 7.78, 19.38], [-7.83, 5.98, 19.42]], "largest_force_eV_per_A": 0.067}, "run_times": ["structure search with the learned potential PET-MAD and D3 (216 atoms): 270 s on 16 vCPUs (AMD EPYC).", "r²SCAN+rVV10 relaxation of a slab in our DFT code, 3 runs (96 to 216 atoms): 66 to 488 s each on 16 vCPUs (AMD EPYC, Intel Xeon).", "r²SCAN+rVV10 single point of a slab in our DFT code (216 atoms): 291 s on 60 vCPUs (AMD EPYC).", "r²SCAN+rVV10 single point of a slab in our DFT code, 2 runs (96 to 120 atoms): 63 to 107 s each on 16 vCPUs (AMD EPYC)."]}